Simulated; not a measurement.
{"series": "The antiphase boundary on (1 1 0), with a shift of 1/2[1 -1 1] in B2 NiAl, by biaxial strain", "what_changes": "the biaxial strain", "about": "These values are gathered from the members' own records, and the series may have further members that aren't given here. A pair of members is compared in the methods that have both. The methods disagree on it if two put it in opposite orders, each by more than any stated margin, and it's otherwise too close to tell if one is within that margin. Signs are counted likewise. A percentage is null where the mean size is within the margin. Agreement between methods doesn't show that they're right.", "quantities": [{"quantity": "the fault's energy, in mJ/m²", "methods_and_checks": [{"for": ["−2% of biaxial strain", "+2% of biaxial strain"], "about": "r²SCAN relaxed a member in the DFT code, with plane waves and PAW, and any other functional is a single point on that structure, scaled to its own volume but for HSE06 and TASK. The strain lies in the fault's plane, and the crystal is free along the normal. This method missed its check against measurements. On 15 faults in eight ordered metals the median error was 41% (57 mJ/m²), 13 were too high, seven of them twofold or more, and only 52 of 75 pairs were in the right order. The effect of strain or of carriers hasn't been checked against measurements."}, {"for": ["none"], "about": "r²SCAN relaxed a member in the DFT code, with plane waves and PAW, and any other functional is a single point on that structure, scaled to its own volume but for HSE06 and TASK. This method missed its check against measurements. On 15 faults in eight ordered metals the median error was 41% (57 mJ/m²), 13 were too high, seven of them twofold or more, and only 52 of 75 pairs were in the right order."}], "members": [{"member": "−2% of biaxial strain", "r2SCAN": 559.0, "PBEsol": 526.0, "RPBE": 459.0, "LDA": 553.0}, {"member": "none", "r2SCAN": 550.0, "PBEsol": 518.0, "RPBE": 449.0, "LDA": 544.0}, {"member": "+2% of biaxial strain", "r2SCAN": 536.0, "PBEsol": 505.0, "RPBE": 435.0, "LDA": 531.0}], "agreement": {"margin": 2.0, "all methods": {"on_each_member's_sign": {"agree": 3, "disagree": 0}, "on_each_pair's_order": {"agree": 3, "disagree": 0}}, "PBEsol against r2SCAN": {"on_each_member's_sign": {"agree": 3, "disagree": 0}, "on_each_pair's_order": {"agree": 3, "disagree": 0}, "mean_difference": -32.0, "mean_absolute_difference_as_percent_of_the_mean_size": 5.8, "mean_absolute_difference_in_changes_between_members_as_percent_of_their_mean_size": 8.7}, "RPBE against r2SCAN": {"on_each_member's_sign": {"agree": 3, "disagree": 0}, "on_each_pair's_order": {"agree": 3, "disagree": 0}, "mean_difference": -101.0, "mean_absolute_difference_as_percent_of_the_mean_size": 18.4, "mean_absolute_difference_in_changes_between_members_as_percent_of_their_mean_size": 4.3}, "LDA against r2SCAN": {"on_each_member's_sign": {"agree": 3, "disagree": 0}, "on_each_pair's_order": {"agree": 3, "disagree": 0}, "mean_difference": -5.67, "mean_absolute_difference_as_percent_of_the_mean_size": 1.0, "mean_absolute_difference_in_changes_between_members_as_percent_of_their_mean_size": 4.3}}}]}